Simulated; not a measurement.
{"formula": "C26H34Br2N2", "space_group": "P-1", "property": "band gap", "method": {"name": "HSE06, without phonons or spin–orbit coupling, but for the values that name the coupling", "program": "dft", "known_error": "In our tests on crystals of molecules or rare-gas atoms, HSE06's gap was 2 to 4.6 eV narrower than our G₀W₀'s and 3.8 narrower than one measured band gap, though 0.3 above one edge of absorption."}, "notes": ["HSE06's band edges were sought on its k-mesh, at points where the ground state's bands lie at or near their edges, and where its own levels pointed to a narrower gap. So a place that symmetry doesn't fix is usually taken from those bands, and is only rough.", "Coordinates of k are in the reciprocal axes of the conventional cell."], "values": {"band_gap_eV": 4.73, "gap_type": "indirect, but nearly direct", "valence_top_at": "near k = (0.17, 0, −0.5)", "conduction_bottom_at": "zone-boundary point k = (0.5, 0, 0)", "least_direct_gap_eV": 4.75, "least_direct_gap_at": "zone-boundary point k = (0.5, 0, 0)", "band_gap_with_spin_orbit_eV": 4.73}, "structure": {"cell": {"a": 5.827, "b": 9.838, "c": 10.09, "alpha": 92.92, "beta": 92.54, "gamma": 95.75}, "sites": [["C", "2i", 0.0051, 0.4553, 0.4353], ["C", "2i", 0.0292, 0.547, 0.2069], ["C", "2i", 0.0569, 0.9305, 0.8229], ["C", "2i", 0.0829, 0.957, 0.2249], ["C", "2i", 0.0911, 0.8267, 0.7098], ["C", "2i", 0.1339, 0.533, 0.3315], ["C", "2i", 0.1403, 0.2353, 0.356], ["C", "2i", 0.1489, 0.6136, 0.1086], ["C", "2i", 0.2785, 0.1223, 0.4048], ["C", "2i", 0.3126, 0.0166, 0.2932], ["C", "2i", 0.3614, 0.5903, 0.3576], ["C", "2i", 0.3766, 0.6652, 0.1364], ["C", "2i", 0.4839, 0.6567, 0.2607], ["H", "2i", 0.0179, 0.1034, 0.7049], ["H", "2i", 0.0343, 0.1223, 0.0984], ["H", "2i", 0.0652, 0.6251, 0.0126], ["H", "2i", 0.1124, 0.8865, 0.1417], ["H", "2i", 0.1489, 0.4951, 0.8145], ["H", "2i", 0.1743, 0.5705, 0.604], ["H", "2i", 0.1908, 0.7467, 0.7467], ["H", "2i", 0.0336, 0.2865, 0.5392], ["H", "2i", 0.1928, 0.8773, 0.6337], ["H", "2i", 0.1853, 0.0716, 0.4842], ["H", "2i", 0.2235, 0.9744, 0.8683], ["H", "2i", 0.2396, 0.2894, 0.281], ["H", "2i", 0.3397, 0.2996, 0.7175], ["H", "2i", 0.4075, 0.9352, 0.3315], ["H", "2i", 0.4207, 0.0658, 0.2193], ["H", "2i", 0.4446, 0.1681, 0.4497], ["H", "2i", 0.4491, 0.5842, 0.4538], ["N", "2i", 0.1213, 0.3349, 0.4671], ["Br", "2i", 0.454, 0.2498, 0.9994]], "relaxed_in": "r²SCAN+rVV10", "starting_structure": "a measured one from the Crystallography Open Database"}, "ground_state": {"method": "r²SCAN+rVV10", "program": "dft", "energy_above_hull_meV_per_atom": 160, "band_gap_eV": 3.68, "magnetic_order": "none"}, "notes_on_the_results": {"notes": ["Spin–orbit coupling doesn't change the gap in r²SCAN on this structure, and so is taken not to change HSE06's.", "The remaining notes are on the crystal's structure and ground state.", "Its volume ends 5% smaller than in the measured structure from which it began. The calculation leaves out thermal and zero-point expansion."]}, "run_times": {"this_property": ["HSE06 single point with band energies (64 atoms, 12 k-points, bands at 5 k-points): 28 s on 32 vCPUs (Intel Xeon).", "r²SCAN single point, 2 runs (64 atoms): 7 s (16 k-points) and 37 s (80 k-points) on 16 vCPUs (Intel Xeon).", "r²SCAN single point with band energies, 2 runs (64 atoms, 16 k-points): 23 s (bands at 38 k-points) and 44 s (bands at 76 k-points) on 16 vCPUs (Intel Xeon).", "r²SCAN+SOC single point with band energies (64 atoms, 16 k-points, with a search for the band edges over many further k-points): 87 s on 16 vCPUs (Intel Xeon).", "Together these used 68 vCPU-minutes.", "Of these, the runs added for a study of the band edges with spin–orbit coupling (methods run: r²SCAN, r²SCAN+SOC) used 53 vCPU-minutes.", "A calculation may also rest on runs that weren't added for it."]}}